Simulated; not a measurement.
{"formula": "Mg3RuZn8", "space_group": "P3m1", "property": "orbital make-up of the electronic states", "method": {"name": "r²SCAN, with Löwdin's projections of the states", "program": "our DFT code", "known_error": "In our tests on 61 crystals, our DFT code and VASP agreed within 0.05 eV on a centre and 1 point on a share nine times in ten, but another choice of orbitals often changes a share by 10 to 60% of itself, and typically moves a centre by 0.1 eV, or by 0.3 for an early metal's d and 0.7 for a metal's p."}, "notes": ["Our DFT code projects the states on free atoms' orbitals, made orthogonal by Löwdin's method, and our own script averages over energy, so counts and shares are approximate.", "A shell's centre is the mean energy of the middle 80% of its filled states, over all its element's atoms, and its marks are the means around their 10% and 90% points. Its count includes its share of the bonds, so a formally empty shell has one too.", "In our tests against measurement (in arXiv:1505.05245 and arXiv:2007.11150), r²SCAN put the d states of Zn and Cd 1.6 to 3.2 eV too high.", "Energies are from the Fermi level, and states are counted down to −12 eV, or −17 for Zn 3d. A shell may have gaps between its marks, so its centre is a mean and needn't be a level. Weight in a distant band can pull a mark far out, and the centre too.", "Densities of states are of both spins, and are converged to about 5%, except beside narrow peaks and in dips. Those at the Fermi level are averaged over about 0.1 eV, so beside a steep edge they take in its tail."], "caution": "Some of these results are doubtful; see the notes after them.", "structure": {"cell": {"a": 5.053, "c": 8.117}, "sites": [["Mg", "1a", 0, 0, 0], ["Mg", "1a", 0, 0, 0.3897], ["Mg", "1b", "1/3", "2/3", 0.5384], ["Ru", "1b", "1/3", "2/3", 0.8979], ["Zn", "1c", "2/3", "1/3", 0.4444], ["Zn", "1c", "2/3", "1/3", 0.9485], ["Zn", "3d", 0.4946, 0.5054, 0.1929], ["Zn", "3d", 0.8366, 0.1634, 0.7071]], "relaxed_in": "r²SCAN", "starting_structure": "a calculated one from the Alexandria database"}, "values": {"filled_shells": {"Ru 4d": {"electrons_per_atom": 8.0, "centre_eV": -1.83, "lower_mark_eV": -3.9, "upper_mark_eV": -0.9}, "Zn 3d": {"electrons_per_atom": 10.0, "centre_eV": -8.06, "lower_mark_eV": -8.7, "upper_mark_eV": -7.5}}, "states_at_the_fermi_level_per_eV_per_atom": 0.18, "mean_states_per_eV_per_atom_in_ranges_from_the_fermi_level": {"−1.5 to 0 eV": 0.39, "−0.3 to 0 eV": 0.071, "0 to 0.3 eV": 0.38, "0 to 1.5 eV": 0.29}, "shares_at_the_fermi_level_percent": {"Ru 4d": 26, "Zn 3d": 2, "the rest": 73}, "states_at_the_fermi_level_per_eV_per_atom_of_its_element": {"Ru 4d": 0.57, "Zn 3d": 0.004}}, "ground_state": {"method": "r²SCAN", "program": "our DFT code", "energy_above_hull_meV_per_atom": 30, "magnetic_order": "none"}, "notes_on_the_results": {"notes": ["Within 1.5 eV of the Fermi level the density of states, per eV and atom and averaged over about 0.1 eV, is highest (0.89) at the lower end of that range. Within 1.5 eV of the Fermi level it is lowest (0.057) at −0.20 eV.", "The rest of the states lies in shells that aren't named, such as most elements' outer s, or in no orbital, as between the atoms. At the Fermi level it is so large that the named shells are a poor description. Most metals' empty p shells aren't projected on, so their neighbours' counts and shares take in part of that weight."]}, "run_times": {"this_property": ["Our DFT code, r²SCAN single point with density of states (12 atoms, 320 k-points, 1,800-point k-mesh for the density of states): 36 s on 16 vCPUs (AMD EPYC)."]}}